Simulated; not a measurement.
{"formula": "NaTlSnF6", "space_group": "P312", "property": "effective masses", "method": {"name": "r²SCAN without spin–orbit coupling or phonons, as the bare bands' conductivity masses, averaged over each edge's carriers at 300 K", "program": "The DFT code and BoltzTraP2 26.3.1", "known_error": "In our tests against HSE06 with spin–orbit coupling, r²SCAN's mean masses were 8% off for the electrons of 12 semiconductors and 13% off for the holes of nine, which were mostly too light."}, "notes": ["A carrier's mass is the harmonic mean over directions.", "The distance to the next band is the least at one k-point, among the states within 0.1 eV of the edge.", "Spin–orbit coupling on its heavy atoms can change the masses markedly.", "Coordinates of k are in the reciprocal axes of the conventional cell.", "The remaining notes are on the crystal's structure and ground state.", "Without spin–orbit coupling, the gap in r²SCAN of a halide of Tl or Pb is typically about 10% too narrow."], "structure": {"cell": {"a": 5.799, "c": 5.713}, "sites": [["Na", "1a", 0, 0, 0], ["Tl", "1d", "1/3", "2/3", 0.5], ["Sn", "1e", "2/3", "1/3", 0], ["F", "6l", 0.3745, 0.0621, 0.8054]], "relaxed_in": "r²SCAN", "starting_structure": "a calculated one from the Alexandria database"}, "values": {"electron_mass_mₑ": 0.74, "electron_masses_by_direction_mₑ": {"in the ab plane": 0.78, "along c": 0.66}, "electron_density_of_states_mass_mₑ": 0.72, "effective_density_of_conduction_states_at_300_K_per_cm3": 1.5e+19, "conduction_bottom_at": "A", "distance_to_the_next_conduction_band_eV": 2.51, "hole_mass_mₑ": 1.7, "hole_masses_by_direction_mₑ": {"in the ab plane": 1.9, "along c": 1.5}, "hole_density_of_states_mass_mₑ": 2.6, "effective_density_of_valence_states_at_300_K_per_cm3": 1e+20, "valence_top_at": "near k = (0.34, 0.33, 0.19)", "distance_to_the_next_valence_band_eV": 1.75}, "ground_state": {"method": "r²SCAN", "program": "dft", "energy_above_hull_meV_per_atom": 23, "magnetic_order": "none"}, "run_times": {"this_property": ["r²SCAN single point with band energies, 3 runs (9 atoms, 4×4×4 k-mesh): from 5 s (bands at 1 k-point) to 10 s (bands at 52 k-points) on 4 vCPUs (AMD EPYC), summing to 23 s.", "r²SCAN single point with band energies, 3 runs (9 atoms, 4×4×4 k-mesh): from 10 s (bands at 179 k-points) to 11 s (bands at 320 k-points) on 16 vCPUs, summing to 31 s.", "BoltzTraP2, band interpolation and Boltzmann transport (9 atoms, 2 bands, 225 irreducible k-points): 9 s on 4 vCPUs (AMD EPYC).", "Together these used 10 vCPU-minutes."]}}